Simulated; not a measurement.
{"formula": "Ga0.733Ru0.267As", "space_group": "F-43m", "property": "random alloy", "of": {"alloy": "Ga1-xRuxAs", "x": 0.267}, "method": {"name": "r²SCAN on a special quasirandom cell of 60 atoms, at 0 K and without the entropy of mixing", "program": "The DFT code, and icet 4.0 for the arrangement", "known_error": "We have no test on such alloys, and in our tests on eight alloys of two metals, the mixing energy missed the measured or fitted one by 17 meV per atom on average, and by 48 in Cu–Au."}, "notes": ["Ga and Ru differ by an odd number of valence electrons. The cell has no spin and no defect to compensate that, where a real alloy may trap or compensate its carriers.", "The distances are means over each shared site's 4 nearest atoms."], "caution": "Some of these results are doubtful; see the notes after them.", "values": {"mixing_energy_meV_per_atom": 100.0, "interaction_parameter_eV_per_shared_site": 1.023, "formation_energy_eV_per_atom": -0.217, "density_g_per_cm3": 5.73, "volume_Å3_per_atom": 22.19, "volume_above_vegards_law_percent": 0.9, "mean_nearest_neighbour_distances_Å": {"Ga–As": 2.46, "Ru–As": 2.37}}, "structure": {"cell": {"a": 5.62}, "sites": [[{"Ga": 0.733, "Ru": 0.267}, "4a", 0, 0, 0], ["As", "4c", 0.25, 0.25, 0.25]], "relaxed_in": "r²SCAN", "starting_structure": "one between the relaxed GaAs and RuAs, both begun in the structure of GaAs, which is a measured one from the Crystallography Open Database"}, "ground_state": {"method": "r²SCAN", "program": "dft", "energy_above_hull_meV_per_atom": 234}, "notes_on_the_results": {"notes": ["The cell has no gap in r²SCAN, so HSE06 wasn't run.", "By a learned potential, RuAs would distort in this structure and gain 176 meV per atom. Its energy and volume leave that out, while the alloy's cell was free to distort, so the mixing energy may be too low, and the departure from Vegard's law may be the distortion's.", "Among measured and predicted phases the hull is of GaAs (F-43m), RuAs2 (Pnnm) and RuGa2 (Fddd), and lies 134 meV per atom below the end members in this structure, from which the mixing energy is taken.", "The mixing energy takes the end members on their usual meshes, and would be 100.5 meV per atom with them on the cell's own k-points. In our tests on small cells of metals, the k-points left errors of up to 4 meV per atom in the mixing energy.", "Neither end member was found to have moments, and the cell was calculated without spin. Another cell, which was started with parallel spins on Ru, gave a mixing energy of 100.0 meV per atom, at x = 0.267.", "The structure is the supercell's average, in GaAs's symmetry, and the atoms lie up to 0.23 Å from its sites. A learned potential took the relaxation's first steps, and DFT finished it.", "The formation energy is relative to hcp Ru, α-Ga and black As (not its usual form)."]}, "run_times": {"this_property": ["r²SCAN single point, 2 runs (2 atoms): 4 s (9×9×9 k-mesh) and 11 s (6×6×6 k-mesh, spin-polarised) on 4 vCPUs (Intel Xeon).", "r²SCAN relaxation (2 atoms, 7×7×7 k-mesh, 4 steps): 10 s on 4 vCPUs (Intel Xeon).", "r²SCAN single point with band energies, 2 runs (2 atoms, 8×8×8 k-mesh): 6 s (bands at 2 k-points) and 14 s (bands at 96 k-points) on 4 vCPUs (Intel Xeon).", "The learned potential PET-MAD, first guess at the structure, which DFT may not use (2 atoms): 10 s on 4 vCPUs (AMD EPYC).", "r²SCAN single point, 11 runs: from 4 s (2 atoms, 11×11×11 k-mesh, light settings) to 49 s (2 atoms, 2,880 k-points) on 4 vCPUs, summing to 2.7 min.", "r²SCAN single point, 2 runs (60 atoms, 96 k-points): 6.9 to 7.1 min each on 16 vCPUs (Intel Xeon).", "r²SCAN relaxation, 5 runs (2 atoms): from 4 s (1,024 k-points, 2 steps) to 9 s (17×17×17 k-mesh, 4 steps) on 4 vCPUs (AMD EPYC), summing to 33 s.", "r²SCAN relaxation, 3 runs (60 atoms, 36 k-points, 6 steps): from 11 min to 26 min (spin-polarised) on 16 vCPUs (Intel Xeon), summing to 50 min.", "r²SCAN single point with band energies (2 atoms, 10×10×10 k-mesh, bands at 177 k-points): 11 s on 4 vCPUs (Intel Xeon).", "The learned potential PET-OMat, relaxations of the shaken end members, with the choice of their supercell (60 atoms): 50 s on 4 vCPUs (Intel Xeon).", "icet and the learned potential PET-OMat, search for a special quasirandom structure, and its relaxation to start DFT from (60 atoms): 27 s on 4 vCPUs (Intel Xeon).", "Together these used 18 vCPU-hours.", "Its runs, timed or not, include those on its pure end members."]}}